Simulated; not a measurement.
{"material": "amorphous B₅₁Ca₄₉ oxide", "family": "silicate glasses and oxynitrides", "design": {"base": "B", "second": "Ca", "second_percent": 49, "third": null, "third_percent": 0, "fourth": null, "fourth_percent": 0, "nitrogen": 0}, "nominal_atomic_percent": {"B": 22.62, "Ca": 21.73, "O": 55.65}, "method": "The learned potential PET-MAD-S 1.6 cooled 6 melts of about 97 atoms (starting temperature 2700 to 3100 K) at 73 to 85 K/ps, with its pressure corrected to DFT's, to 45% of their starting temperature, and then to 300 K in a few ps. r²SCAN+rVV10 then relaxed each glass's atoms and volume at 0 K. Springs kept the hot anions from pairing. So fast a quench leaves more disorder than a real glass has, and the composition may really crystallise or unmix. VASP then calculated the cells in r²SCAN+rVV10 at one k-point, without spin. A cell counts as relaxed if no force is over 0.15 eV/Å. A learned potential proposes how the ions follow a strain or a field, and directions in which it slides are pinned. That can leave one cell's modulus a fifth too high. The moduli are Voigt's averages, an upper bound. Neighbours are counted within 1.32 times the cation's usual distance to its three nearest anions, and their means are over the cations. The mean bond length averages each kind of bond's median. The formation energy is from the elements' crystals and molecules, whose runs had their own cutoff and k-meshes, with no correction. The electrons' responses are plain r²SCAN's. The spectrum is of independent electrons on a finer mesh, with the empty bands raised by HSE06's shift. Tauc's line is fitted where α is 30,000 to 200,000 per cm, and no gap is given where it ends well below the cells' lowest transitions. The index is at 633 nm, from ε∞ in a finite field, with that spectrum's dispersion.", "check_against_measurements": {"summary": "Against measurements on dense films and bulk glasses of oxides and oxynitrides, this method's mean error, and its root-mean-square error in a change, were: density 1% low and 5% (45 cases); Young's modulus 18% low and 21% (29 cases); index 1% high and 3% (34 cases); dielectric constant κ 3% low and 37% (76 cases); Tauc gap 13% low and 23% (31 cases, and 1 with no value). Over amorphous materials of all sorts, they were 1% high and 2% for 50 bond lengths, and 1% high and 13% for 53 coordination numbers. No formation energy or thermal conductivity was compared.", "properties": {"density": {"bar": "met", "least_change_taken_as_resolved": "12%"}, "Young's modulus": {"bar": "missed, with an error in a change of 21% (23% among films), against a bar of 11% and 64% for predicting no change", "least_change_taken_as_resolved": "26%"}, "refractive index": {"bar": "missed, with an error in a change of 4.1% among films, against a bar of 3.5% and 19% for predicting no change", "least_change_taken_as_resolved": "7%"}, "dielectric constant κ": {"bar": "missed, with an error in a change of 37% (45% among films), against a bar of 15% and 90% for predicting no change", "least_change_taken_as_resolved": "57%"}, "Tauc gap": {"bar": "missed, with an error in a change of 23%, against a bar of 9% and 39% for predicting no change", "least_change_taken_as_resolved": "26%"}, "mean bond length": {"bar": "missed, with an error in a change of 2.7% among films, against a bar of 2% and 22% for predicting no change", "least_change_taken_as_resolved": "4%"}, "mean coordination number": {"bar": "missed, with an error in a change of 13% (15% among films), against a bar of 10% and 69% for predicting no change", "least_change_taken_as_resolved": "17%"}}}, "density_g_per_cm3": {"mean": 2.77, "standard_error": 0.021, "cells": 6}, "youngs_modulus_gpa": {"mean": 62.972, "standard_error": 1.415, "cells": 5}, "refractive_index": {"mean": 1.67, "standard_error": 0.005, "cells": 4}, "static_dielectric_constant": {"mean": 9.237, "standard_error": 0.144, "cells": 4}, "tauc_gap_ev": {"mean": 6.641, "standard_error": 0.083, "cells": 4}, "mean_coordination": {"mean": 4.846, "standard_error": 0.043, "cells": 6}, "mean_bond_length_angstrom": {"mean": 2.067, "standard_error": 0.006, "cells": 6}, "formation_energy_ev_per_atom": {"mean": -3.01, "standard_error": 0.003, "cells": 6}, "reuss_lower_bound_on_youngs_modulus_gpa": 49.732, "neighbours": {"B": {"O": {"number": 3.045, "median_distance_angstrom": 1.379}}, "Ca": {"O": {"number": 6.717, "median_distance_angstrom": 2.391}}, "O": {"B": {"number": 1.237, "median_distance_angstrom": 1.379}, "Ca": {"number": 2.625, "median_distance_angstrom": 2.391}}}, "spectrum": {"note": "Near and below the gap it includes the defect states that so fast a quench leaves.", "photon_energy_ev": [5.6, 6.1, 6.6, 7.1, 7.6, 8.1, 8.6, 9.1, 9.6], "epsilon_2": [0.0, 0.002, 0.03, 0.141, 0.434, 0.942, 1.679, 2.46, 3.083]}, "notes_on_the_results": {"remarks": ["Cell 1 gave no elastic constants. They came out unstable, which this method's noise can cause.", "HSE06's highest filled and lowest empty levels at Γ, which may be a defect's, lie 6.29, 5.99, 5.91, 5.93 eV apart in the cells. It puts the six levels on each side of the gap 1.26 eV further apart, on average, than r²SCAN does.", "Tauc's line is fitted to the cells' mean r²SCAN spectrum of independent electrons, raised by that much, where α is 30,000 to 200,000 cm⁻¹. α first reaches 10,000 cm⁻¹ at 6.80 eV and 100,000 cm⁻¹ at 7.75 eV.", "The cells' own indices are 1.669, 1.658, 1.670, 1.684, and those cells' mean density is 2.768 g/cm³."]}, "run_times": ["melt and quench on the learned potential PET-MAD-S 1.6 (with VASP's single points, to correct its pressure), 6 runs (97 to 99 atoms): 5,561 to 5,909 s each on 4 vCPUs (AMD EPYC).", "r²SCAN+rVV10 relaxation in VASP, 6 runs (97 to 99 atoms): 267 to 1,005 s each on 16 vCPUs (AMD EPYC).", "r²SCAN response to a field in VASP, 4 runs (97 to 99 atoms): 1,252 to 1,696 s each on 16 vCPUs (AMD EPYC).", "r²SCAN+rVV10 force constants in VASP, 4 runs (97 to 99 atoms): 440 to 664 s each on 16 vCPUs (AMD EPYC, Intel Xeon).", "r²SCAN+rVV10 elastic constants in VASP, with no result: 1,174 s on 16 vCPUs (AMD EPYC).", "HSE06 levels in VASP, 4 runs (97 to 99 atoms): 143 to 219 s each on 16 vCPUs (AMD EPYC).", "r²SCAN optical spectrum in VASP, 4 runs (97 to 99 atoms): 506 to 567 s each on 16 vCPUs (AMD EPYC).", "r²SCAN+rVV10 elastic constants in VASP, 5 runs (97 to 99 atoms): 674 to 1,887 s each on 16 vCPUs (AMD EPYC)."]}